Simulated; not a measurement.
{"film": "amorphous In–Ga–Zn oxide (In:Ga:Zn = 2:1:3)", "defect": "an added water molecule", "series": "Water molecules in amorphous In–Ga–Zn oxide (In:Ga:Zn = 2:1:3), from site to site", "method": "Plane-wave PAW DFT in our DFT code, at the one k-point (¼, ¼, ¼) and at the film's own fixed lattice. r²SCAN found the structures, with the middle of a smooth cutoff at 330 eV in the searches and then at 540 eV. HSE06, DD-PBE0 and HISS are single points at those structures, at 510 eV. DD-PBE0 has 1/ε∞ = 0.26 of exact exchange, by the film's calculated ε∞, and HISS is a double range-separated hybrid. An even number of electrons was relaxed without spin, and then tested for a lower magnetic state in r²SCAN, but not in the hybrids. \"HSE06, relaxed\" is no single point, but has each structure converged again in HSE06. At each charge DFT relaxed starting structures about the site. Where a first round of those gave a form of the wanted sort, with an even number of electrons, a learned potential proposed more. The lowest form of that sort was taken, which needn't be the lowest in the cell. Where hops were searched, it then settled, step by step, into any lower minimum that it reaches with its charge kept, either over less than 0.2 eV or, if that minimum is no hop away, by a way no higher than its lowest hop. The film wasn't annealed about it. Only the neutral molecule was searched, whole or split into two hydroxyls. For those, each H in turn was also tried on every O within 6 Å of the chosen one, so they needn't be neighbours. The first starts lay within about 3.5 Å of the chosen O, and were followed wherever they relaxed to. No dispersion correction was added, which would lower a molecule's energy in the film. Its turning and rattling are treated as harmonic vibrations, which is crude in a wide void. A formation energy counts from the free molecule at rest. The edges are from a 2×2×2 mesh through Γ. Electrons that spread over more than a quarter of the atoms are the band's, and give no value. Atoms' charges and spins, lengths and harmonic wavenumbers are r²SCAN's, the last with all but the defect's own atoms held. A free energy adds the ideal gases, those atoms' modes and an O₂'s spin states, less the chosen O's three modes for each O of the film that those atoms include or replace, and no other change in the film's vibrations or edges. To see whether the glass itself had relaxed, each of r²SCAN's forms was undone and relaxed, which can miss a gain. A form one hop away wasn't, and may include one. It's the end of a hop that was recorded, and others may end lower. In, Ga and Zn count as bonded to O, F or N within 2.65, 2.35 and 2.5 Å, and to Cl within 0.35 more. Two anions are bonded within 2.1 Å, or 2.3 with Cl. A metal's count of O leaves out an added O₂. Its bond to O is broken or made if it passes that length by 0.15 Å on both sides. Coordinates are in Å from the middle of the defect's anions, or from the O that has most of a lone hole, as are a form's distances to the chosen site and to other forms. The film's change leaves out any atom that is added or taken out, with its bonds.", "film's_making": "The film is modelled by 7 cubic, periodic and stoichiometric cells of 162 atoms, with no surface and no hydrogen of their own. A learned potential cooled each from a melt, at 10 K/ps from 1,900 to 700 K, at no pressure. 3 more of this film's cells were dropped for beginning to crystallise. r²SCAN relaxed the cells to zero pressure, though a cube keeps a shear stress of about 1 GPa, and aged them: it put a vacancy (neutral, and +2) or a proton at each O, or a hydride beside each metal atom, relaxed, undid that and relaxed again, and kept any form that was over 0.04 eV lower with no O–O or metal–metal bond. A wider search can still find lower ones. A sputtered or ALD film isn't made so, and its structure may differ.", "known_errors": "At 30 sites of ten such defects in three compositions, r²SCAN's search was repeated with up to twice the starts and other random shakes. Of their 55 forms, 51 kept their energy within 0.05 eV. The other four differed by 0.3 to 0.5 eV (20 to 35% of r²SCAN's mean gap), two each way, so a search can miss a lower form. In cells four times as large, relaxed again in r²SCAN at the lower cutoff and with no new search, 55 formation energies moved by 0.13 eV, and 39 levels by 0.12 (root mean squares; both about 9% of that gap). Those of charged added O, of two holes and of two trapped electrons moved by up to 0.5. At the same structures, 16 r²SCAN levels differed in VASP by 0.04 eV, and 47 formation energies by 0.08 (root mean squares; 3 and 6% of that gap).", "lab_check": "No energy or level of this defect in an amorphous film was compared with a measurement, so those and their trends with composition are unchecked. In crystals, the enthalpies of making Zn(OH)₂, GaOOH and In(OH)₃ from their metals' oxides and water vapour were compared with measured ones, at 298 K and with r²SCAN's harmonic modes. HSE06's were 20% off (0.14 eV for each H₂O; a root mean square), within our bar of 0.2 eV, DD-PBE0's 19%, HISS's 18% and r²SCAN's 6%. HSE06's changes between metals were off by 97% of the measured changes (0.2 eV), which misses our bar of 50%, mostly as it binds GaOOH's water too weakly. The other hybrids' were about as far off, and r²SCAN's by 25%.", "cell": {"atoms": "In24 Ga12 Zn36 O90", "side_Å": 12.63, "film's_density_g/cm³": 6.06}, "site": "cell 2, site 135, an O that was chosen beside its cell's widest void", "cell's_gap_eV": {"r²SCAN": 1.14, "HSE06": 2.24, "DD-PBE0": 3.03, "HISS": 3.15, "HSE06, relaxed": 2.3}, "charges": [{"charge": "0", "starting_structures": "177", "it_is": "two hydroxyls", "its_anions": [{"atom": "O", "its_metals_(and_how_many_O_each_has)": "Zn at 2.16 Å (5 O), In at 2.19 Å (5 O), Zn at 2.29 Å (5 O)", "Bader_charge_e": -1.25}, {"atom": "O", "its_metals_(and_how_many_O_each_has)": "Zn at 2.02 Å (4 O), Zn at 2.16 Å (4 O), In at 2.16 Å (5 O)", "Bader_charge_e": -1.28}], "hydrogen": [{"nearest_O_Å": 0.978, "next_O_Å": 1.96, "between_those_O_Å": 2.92, "nearest_O's_metals": "Zn at 2.16 Å (5 O), In at 2.19 Å (5 O), Zn at 2.29 Å (5 O)", "other_H_Å": 5.611, "Bader_charge_e": 0.57}, {"nearest_O_Å": 1.001, "next_O_Å": 1.7, "between_those_O_Å": 2.66, "nearest_O's_metals": "Zn at 2.02 Å (4 O), Zn at 2.16 Å (4 O), In at 2.16 Å (5 O)", "other_H_Å": 5.611, "Bader_charge_e": 0.62}], "from_the_chosen_site_Å": 6.83, "film's_change": {"furthest_move": "O by 0.90 Å", "move_over_0.5_Å": "2 O, 2 Zn and 1 In", "bonds_broken": "2 In–O and 3 Zn–O", "bonds_made": "1 In–O"}, "atoms_within_3.5_Å_xyz": "In 0.59 -0.74 -1.24; O -1.41 -0.08 -1.12; O -0.35 -0.17 1.81; Zn 0.91 1.20 1.25; O 1.67 0.91 -0.50; In -2.26 -0.31 0.82; O -0.58 2.78 0.56; O 0.58 -2.78 -0.56; H -1.35 2.40 1.03; H 0.41 -2.89 0.42; O -2.47 -2.26 0.30; O -0.08 -0.66 -3.34", "its_own_atoms'_wavenumbers_cm⁻¹": [3473, 3027, 1135, 1032, 953, 826, 446, 399, 354, 301, 289, 248], "formation_energy_eV": {"r²SCAN": -1.83, "HSE06": -1.54, "DD-PBE0": -1.57, "HISS": -1.73, "HSE06, relaxed": -1.53}, "to_add_for_a_free_energy_eV": {"against": "0.01 bar of H₂O", "100 °C": 0.85}, "lowest_form_of_the_other_sort": {"it_is": "a whole molecule", "its_anions": [{"atom": "O", "its_metals_(and_how_many_O_each_has)": "Zn at 2.11 Å (5 O)", "Bader_charge_e": -1.29}], "hydrogen": [{"nearest_O_Å": 1.038, "next_O_Å": 1.48, "between_those_O_Å": 2.51, "nearest_O's_metals": "Zn at 2.11 Å (5 O)", "other_H_Å": 1.564, "Bader_charge_e": 0.63}, {"nearest_O_Å": 0.99, "next_O_Å": 1.68, "between_those_O_Å": 2.58, "nearest_O's_metals": "Zn at 2.11 Å (5 O)", "other_H_Å": 1.564, "Bader_charge_e": 0.61}], "from_the_chosen_site_Å": 2.37, "film's_change": {"furthest_move": "In by 0.89 Å", "move_over_0.5_Å": "1 In and 1 O", "bonds_broken": "1 In–O", "bonds_made": "1 In–O and 1 Ga–O"}, "its_own_atoms'_wavenumbers_cm⁻¹": [3226, 2374, 1671, 1146, 980, 769, 313, 295, 228], "formation_energy_eV": {"r²SCAN": -0.58, "HSE06": -0.3, "DD-PBE0": -0.32, "HISS": -0.42, "HSE06, relaxed": -0.3}, "to_add_for_a_free_energy_eV": {"against": "0.01 bar of H₂O", "100 °C": 0.84}}}], "two_hydroxyls_over_the_whole_molecule_eV": {"r²SCAN": -1.25, "HSE06": -1.23, "DD-PBE0": -1.24, "HISS": -1.31, "HSE06, relaxed": -1.23}, "repeats": [{"method": "r²SCAN in VASP 6.6.1, with its usual PAW potentials (In_d, Ga_d, Zn, O and H), at 600 eV and at the same k-point and structures. Where a filled level lies within 0.5 eV of the conduction edge, the lower of a singlet and a triplet is taken. A charged cell's PBEsol start warns of BRMIX, as it begins from neutral atoms. The gases, the alignment, the gap and the edge are VASP's own, the last two from a run at Γ alone.", "cell's_gap_eV": 1.1, "formation_energy_by_charge_eV": {"0": -1.87}}], "note_on_the_runs": "A run of rough relaxations has up to four, with the time of all and the steps of the longest.", "run_times": ["rough r²SCAN relaxations of a search, in our DFT code, 48 runs (162 to 165 atoms): 83 to 2,060 s each on 4 vCPUs (AMD EPYC, Intel Xeon).", "relaxations with a learned potential, and not DFT (165 atoms): 8 s on one shared H100.", "r²SCAN relaxation and single point, in our DFT code, 3 runs (162 to 165 atoms): 146 to 212 s each on 8 vCPUs (AMD EPYC).", "single points in HSE06, DD-PBE0, HISS, with the search for lower states, in our DFT code, 2 runs (165 atoms): 45 to 51 s each on one H100.", "HSE06 relaxation and single point, in our DFT code, 2 runs (165 atoms): 28 to 36 s each on one H100.", "r²SCAN force constants by finite differences, in our DFT code, 3 runs (162 to 165 atoms): 191 to 1,039 s each on 8 vCPUs (AMD EPYC, Intel Xeon).", "the molecule H₂O in each method, with its modes, in our DFT code (3 atoms): 463 s on 8 vCPUs (Intel Xeon).", "rough r²SCAN relaxations of a search, in our DFT code (162 atoms): 32 s on 8 vCPUs (AMD EPYC).", "single points in HSE06, DD-PBE0, HISS, with the search for lower states, in our DFT code (162 atoms): 574 s on 16 vCPUs (AMD EPYC).", "HSE06 relaxation and single point, in our DFT code (162 atoms): 355 s on 16 vCPUs (AMD EPYC).", "single points in r²SCAN, HSE06, DD-PBE0, HISS, with the search for lower states, in our DFT code (162 atoms): 3,157 s on 32 vCPUs (Intel Xeon).", "single points in HSE06, with the search for lower states, in our DFT code (162 atoms): 38 s on one H100."]}